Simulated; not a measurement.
{"formula": "GeSe2", "space_group": "I-42d", "property": "a dopant's or impurity's charge states, levels and formation energy", "of": {"defect": "Br on Se's site"}, "series": ["Guests on Se's site in GeSe2 (I-42d)", "Br on Se's site in different crystals"], "results": {"r²SCAN+rVV10": {"method": {"name": "r²SCAN+rVV10 supercell at one k-point, searched from several starting structures in PBEsol, corrected for its size, and set against HSE06's band edges, with the energies of the states that are stable or nearly so from a larger supercell of 96 atoms", "program": "VASP 6.6.1 for the supercells and the alignment of the band edges, and our DFT code for the host's permittivities, gap in HSE06 and competing phases, with our own scripts for the search, the relaxations and the size correction", "known_error": "As it's run here, 16 levels of single donors were 0.12 eV from measured ones on average, or 39% of their mean depth. It gave no value for 4 more, which may be the harder ones. The tests of the method as it's run here weren't blind: the calculation, and our rules for which values count, were refined after results on those cases had been seen, though nothing was fitted to them. With earlier builds and no larger supercell, a blind test missed our pass mark on 20 donors, whose depths were 0.15 eV from measured ones on average (75% of the mean depth). Formation energies were checked only for 8 interstitial 3d metals in Si, and were 0.43 eV (16%) from measured ones on average, and mostly too low.", "formation_energies": "They are VASP's, all lowered by 0.01 eV, which is our DFT code's difference from it on single points at a charge of +1, each with its own elements. That is because VASP's PAW files here are lighter."}, "values": {"host_band_gap_in_HSE06_eV": 2.38, "stable_charges": [1, -1], "further_charges_may_be_stable": true, "transition_levels": [{"charges": "+1/-1", "above_valence_band_eV": 1.35, "below_conduction_band_eV": 1.02}], "formation_energy_with_fermi_level_at_valence_band_top_eV": {"+1": 0.03, "0": 1.4, "-1": 2.73}, "formation_energy_with_fermi_level_in_mid_gap_eV": 1.21, "growth_for_these_energies": {"favours_the_defect": "most", "chemical_potentials_from_elements_at_0_K_eV": {"Br": -1.08, "Se": -0.42}, "in_equilibrium_with": ["Br₂ gas at 1000 K and 1 bar", "solid GeSe from Alexandria"]}}, "bader_charges": {"method": "Bader's partition of r²SCAN+rVV10's density in our DFT code, on VASP's structures and spins, in units of e. They are usually much smaller than formal charges.", "by_the_cell's_charge": {"+1": {"guest": -0.39, "atom_that_it_replaces": -0.5, "nearest_neighbours": [{"element": "Ge", "count": 2, "mean_charge": 1.05, "in_the_perfect_crystal": 1.01}]}, "−1": {"guest": -0.44, "atom_that_it_replaces": -0.5, "nearest_neighbours": [{"element": "Ge", "count": 1, "mean_charge": 1.11, "in_the_perfect_crystal": 1.01}]}}}, "second_code": {"method": "Our DFT code repeated the stable states in r²SCAN+rVV10 as single points on VASP's structures and spins, with its own PAW files and its own energies of the elements. It then searched each for a lower electronic state, with the spin free and the atoms held. The structures, the band edges, any change in a larger supercell and any hydrogen-like estimate are taken from the first calculation, so those aren't checked.", "levels_above_valence_band": {"(+1/−1)": {"VASP_eV": 1.35, "dft_eV": 1.35, "difference_as_percent_of_the_gap": 0.0}}, "formation_energy_from_the_elements_in_mid_gap": {"VASP_eV": 0.56, "dft_eV": 0.55, "difference_as_percent": -0.9}, "search_by_charge": {"+1": "It found no state more than 0.05 eV lower.", "−1": "It found no state more than 0.05 eV lower."}}, "g0w0": {"method": "Our DFT code ran G₀W₀ from r²SCAN, without spin–orbit coupling, on the host's own cell, with a k-mesh of 4×4×4, and on the defect's closed shells, with the supercell's 48 sites and one k-point. A closed shell's quasiparticle gives the level with the atoms held, and our own code corrects that for the cell's size, taking its charge as a point. VASP's energy of the relaxation that follows is added where an electron leaves, and subtracted where one arrives. A level that takes several electrons at once is the mean of its steps. These levels weren't converged in the cell's size or checked against measurements, and a d or f level can depend strongly on the functional from which G₀W₀ starts.", "host's_gap_eV": 2.7, "levels": {"(+1/−1)": {"r²SCAN+rVV10's_level_as_percent_of_HSE06's_gap": 57, "G₀W₀'s_level_above_its_valence_band_eV": 1.56, "as_percent_of_its_gap": 58, "steps": [{"from_charge": 1, "to_charge": 0, "G₀W₀'s_level_with_the_atoms_held_eV": 2.28, "r²SCAN+rVV10's_relaxation_energy_eV": 0.6, "change_in_a_larger_supercell_eV": -0.03}, {"from_charge": -1, "to_charge": 0, "G₀W₀'s_level_with_the_atoms_held_eV": 1.08, "r²SCAN+rVV10's_relaxation_energy_eV": 0.36, "change_in_a_larger_supercell_eV": 0.04}]}}}}, "HSE06": {"method": {"name": "HSE06 supercell at one k-point, with the atoms relaxed from where r²SCAN+rVV10 left them after a search in PBEsol, and corrected for its size, with r²SCAN+rVV10's changes of energy in a larger supercell of 96 atoms", "program": "Our DFT code, after the semilocal runs in VASP 6.6.1, with our own scripts for the search, the relaxations and the size correction", "known_error": "As it's run here, 19 levels of single donors were 0.10 eV from measured ones on average, or 32% of their mean depth. It gave no value for 1 more, which may be the harder ones. The tests of the method as it's run here weren't blind: the calculation, and our rules for which values count, were refined after results on those cases had been seen, though nothing was fitted to them. With an earlier build of VASP, no larger supercell and the atoms held, a blind test missed our pass mark on 20 donors, whose depths were 0.13 eV from measured ones on average (59% of the mean depth)."}, "values": {"host_band_gap_eV": 2.45, "stable_charges": [1, -1], "further_charges_may_be_stable": true, "transition_levels": [{"charges": "+1/-1", "above_valence_band_eV": 1.42, "below_conduction_band_eV": 1.02}]}}, "DD-RSH-CAM": {"method": {"name": "DD-RSH-CAM supercell at one k-point, with the atoms relaxed from where r²SCAN+rVV10 left them after a search in PBEsol, and corrected for its size, with r²SCAN+rVV10's changes of energy in a larger supercell of 96 atoms", "program": "Our DFT code, after the semilocal runs in VASP 6.6.1, with our own scripts for the search, the relaxations and the size correction", "known_error": "As it's run here, 20 levels of single donors were 0.15 eV from measured ones on average, or 50% of their mean depth, and mostly too deep. The tests of the method as it's run here weren't blind: the calculation, and our rules for which values count, were refined after results on those cases had been seen, though nothing was fitted to them. With an earlier build of VASP, no larger supercell and the atoms held, a blind test missed our pass mark on 17 donors, whose depths were 0.19 eV from measured ones on average (79% of the mean depth)."}, "values": {"host_band_gap_eV": 2.85, "stable_charges": [1, -1], "further_charges_may_be_stable": true, "transition_levels": [{"charges": "+1/-1", "above_valence_band_eV": 1.66, "below_conduction_band_eV": 1.19}]}}}, "formation_energy_from_the_elements_in_mid_gap": {"about": "The guest comes from its element at 0 K, and any atom that it replaces returns to its own, so no compound limits their chemical potentials. The Fermi level is in the middle of HSE06's gap, and each method has its own lowest charge there. The elements have r²SCAN's structures and magnetic orders in each method, but for weak moments and moves worth under 0.05 eV, and any change that r²SCAN found in a larger supercell is added in each. Unless it's noted otherwise, the r²SCAN and rev-vdW-DF2 values are VASP's, shifted by our DFT code's difference from it on single points in r²SCAN. The HSE06 value comes from the same code and supercells as its levels, with no dispersion forces. The rev-vdW-DF2 value comes from single points in VASP on r²SCAN's structures and spins, at each charge within 0.5 eV of the lowest in r²SCAN. HSE06's and rev-vdW-DF2's formation energies haven't been checked against measurements.", "r²SCAN+rVV10": {"program": "VASP, shifted towards our DFT code", "charge": 1, "energy_eV": 0.55}, "HSE06": {"program": "our DFT code", "charge": 1, "energy_eV": 0.56, "by_charge_with_fermi_level_at_valence_band_top_eV": {"+1": -0.66, "−1": 2.19}}, "rev-vdW-DF2": {"program": "VASP, shifted towards our DFT code", "charge": 1, "energy_eV": 0.38}, "agreement": {"on_the_sign": "they agree", "spread_eV": 0.18, "spread_as_percent_of_the_mean_size": 36}}, "explaining_quantities": {"about": "These are for the first supercell, and the charges that came out stable, except those whose energy is only an estimate. Each functional relaxes from the last one's structure, and stops once it's predicted to gain under 8 meV more (16 in r²SCAN, after its first step), so distances may be a few hundredths of an Å off its own minimum, or still the last one's. One k-point can split bonds that should be equal, by as much as 6% for a soft centre in a narrow gap, and so a splitting of that size doesn't show a real distortion. A guest's move off its site may be false too. Orbitals are Kohn–Sham ones at the supercell's one k-point, which misses the band edges, and count from that functional's own valence-band top with no correction for the cell's charge, so they aren't transition levels. The nearest atoms needn't all be bonded.", "host_band_edges_on_r²SCAN+rVV10's_structure_with_the_mean_potentials_aligned": {"r²SCAN+rVV10": {"valence_band_top_eV": 0.0, "conduction_band_bottom_eV": 1.8}, "HSE06": {"valence_band_top_eV": -0.28, "conduction_band_bottom_eV": 2.09}}, "host_static_permittivity_in_r²SCAN_principal_values": [9.4, 9.4, 10.5], "r²SCAN+rVV10": {"moments_and_shares": "within VASP's atomic spheres", "nearest_atoms_of_the_replaced_atom_Å": {"Ge": [2.37, 2.37]}, "by_charge": {"+1": {"no_atom_moved_in_this_functional": true, "nearest_atoms_Å": {"Ge": [2.53, 2.53]}, "guest_off_its_site_Å": 0.17, "largest_move_of_a_host_atom_Å": 0.27, "the_cell's_moment_μB": 0, "highest_filled_orbital": {"eV": -0.19, "percent_on_the_guest": 1}, "lowest_empty_orbital": {"eV": 1.74, "percent_on_the_guest": 10}}, "-1": {"nearest_atoms_Å": {"Ge": [2.32], "Se": [3.52]}, "guest_off_its_site_Å": 0.25, "largest_move_of_a_host_atom_Å": 1.73, "the_cell's_moment_μB": 0, "highest_filled_orbital": {"percent_on_the_guest": 0}, "lowest_empty_orbital": {"eV": 2.09, "percent_on_the_guest": 2}}}}, "HSE06": {"moments_and_shares": "Hirshfeld's and Voronoi's, in our DFT code", "nearest_atoms_of_the_replaced_atom_Å": {"Ge": [2.36, 2.36]}, "by_charge": {"+1": {"nearest_atoms_Å": {"Ge": [2.52, 2.52]}, "guest_off_its_site_Å": 0.16, "largest_move_of_a_host_atom_Å": 0.26, "the_cell's_moment_μB": 0, "highest_filled_orbital": {"eV": -0.21, "percent_on_the_guest": 1}, "lowest_empty_orbital": {"eV": 2.38, "percent_on_the_guest": 11}}, "-1": {"nearest_atoms_Å": {"Ge": [2.31], "Se": [3.48]}, "guest_off_its_site_Å": 0.25, "largest_move_of_a_host_atom_Å": 1.75, "the_cell's_moment_μB": 0, "highest_filled_orbital": {"eV": 0.77, "percent_on_the_guest": 0}, "lowest_empty_orbital": {"eV": 2.76, "percent_on_the_guest": 2}}}}, "DD-RSH-CAM": {"moments_and_shares": "Hirshfeld's and Voronoi's, in our DFT code", "nearest_atoms_of_the_replaced_atom_Å": {"Ge": [2.36, 2.36]}, "by_charge": {"+1": {"nearest_atoms_Å": {"Ge": [2.51, 2.51]}, "guest_off_its_site_Å": 0.17, "largest_move_of_a_host_atom_Å": 0.25, "the_cell's_moment_μB": 0, "highest_filled_orbital": {"eV": -0.22, "percent_on_the_guest": 1}, "lowest_empty_orbital": {"eV": 2.8, "percent_on_the_guest": 11}}, "-1": {"nearest_atoms_Å": {"Ge": [2.3], "Se": [3.49]}, "guest_off_its_site_Å": 0.26, "largest_move_of_a_host_atom_Å": 1.74, "the_cell's_moment_μB": 0, "highest_filled_orbital": {"eV": 0.85, "percent_on_the_guest": 0}, "lowest_empty_orbital": {"eV": 3.18, "percent_on_the_guest": 2}}}}}, "structure": {"host": {"relaxed_in": "r²SCAN+rVV10", "relaxed_by": "our DFT code", "cell": {"a": 5.793, "c": 9.642}, "sites": [["Ge", "4a", 0, 0, 0], ["Se", "8d", 0.2477, 0.25, 0.125]], "starting_structure": "a calculated one from the Materials Project"}, "defect_in_r²SCAN+rVV10": {"supercell_vectors_Å": [[-11.586, 0.0, 0.0], [0.0, -11.586, 0.0], [-5.793, -5.793, 9.642]], "the_16_nearest_atoms_from_the_guest_by_charge_Å": {"+1": [["Ge", -1.39, -1.62, -1.36], ["Ge", -1.38, 1.65, 1.34], ["Se", -2.68, 0.05, 2.47], ["Se", -2.68, -0.02, -2.49], ["Se", 0.29, -2.91, -2.35], ["Se", 0.28, 2.93, 2.35], ["Se", 0.15, -2.89, 2.42], ["Se", 0.14, 2.92, -2.43], ["Se", 3.08, 0.0, 2.41], ["Se", 3.08, 0.03, -2.41], ["Se", -2.75, -2.9, 0.04], ["Se", -2.74, 2.91, -0.07], ["Ge", 1.65, -1.4, -3.63], ["Ge", 1.64, 1.42, 3.62], ["Se", 3.09, -2.89, -0.01], ["Se", 3.09, 2.91, 0.0]], "-1": [["Ge", -1.3, 1.45, 1.27], ["Se", -2.53, -0.57, -2.38], ["Se", 0.62, -2.97, -1.92], ["Se", -2.69, -0.06, 2.45], ["Se", 0.2, 2.84, -2.33], ["Se", 0.21, 2.81, 2.44], ["Se", 3.09, -0.2, 2.31], ["Se", -2.68, -2.81, 0.39], ["Se", 0.25, -3.07, 2.4], ["Se", -2.76, 2.78, -0.02], ["Ge", -1.89, -2.98, -1.97], ["Se", 3.27, -0.1, -2.4], ["Ge", 1.66, 1.26, 3.51], ["Ge", 1.69, -1.59, -3.42], ["Se", 3.18, 2.74, 0.01], ["Se", 3.29, -3.02, 0.04]]}}}, "notes": {"on all the methods": ["Charges from +1 to −1 were calculated, in a supercell of 48 atoms whose images lie 11.6 Å apart. There, at one mean-value k-point, away from Γ, VASP relaxed 35 defect structures with PBEsol, and then, with r²SCAN+rVV10, the best at each charge that the defect held. A relaxation stops, often at its first step in the second functional, once it is predicted to gain under 4 meV more in the first or 8 meV in the second (16 after its first step), and that gain is counted. One that runs out of steps may have up to 50 meV left. The size correction (after Kumagai and Oba) uses a static permittivity of 9.4 to 10.5 by axis. Of the structures in PBEsol, 20 began from random distortions, at charges of +1, 0 and −1. Where PBEsol left other forms near the best there, the lowest few were relaxed in r²SCAN+rVV10 too. Last, three in PBEsol began from the best structure of a nearby charge. That stage, with its finds carried to nearby charges, lowered the first supercell's own state by 0.08 eV at −1. Since the first supercell's size can decide between close structures, one more of them, at a charge of 0, was relaxed in r²SCAN+rVV10 in a larger one too. No clearly lower state came of that.", "Only the nearest neighbours are listed, so longer bonds may be left out.", "Every value leaves out spin–orbit coupling, which in r²SCAN+rVV10 narrows the host's gap by 0.06 eV (4%).", "The host was relaxed with its symmetry kept. On a coarser k-mesh that both codes took, VASP's gap with the supercell's PAW files differs from our DFT code's in HSE06 by +0.000 eV (+0.0%), and in DD-RSH-CAM by −0.019 eV (−0.7%).", "DD-RSH-CAM's share of exact exchange comes from the electronic permittivity in r²SCAN, and wasn't made self-consistent. Fitted to the screening in the random-phase approximation on r²SCAN's bands, its inverse range is 1.19 Å⁻¹.", "The search can still miss a lower structure. In 91 settled defects of a random sample, twelve further random starting structures at each charge that they held lowered the least energy at some Fermi level by over 0.1 eV in 11, in r²SCAN's first supercell. The median of those falls was 0.4 eV (17% of the gap), and the largest 1.9 eV. Counting unstable charges too, 27 of 424 states fell by over 0.1 eV. This record's values include no such further random structures.", "At a charge of −1, the stage with random starts replaced the search's earlier state, for a gain of under 0.5 eV. That earlier state didn't go on to any larger supercell or hybrid, where it could be the lower. ", "To scale any error here, 0.1 eV is 4.2% of this crystal's gap in HSE06. The tests and other runs of ours that the methods' notes cite mostly used earlier builds of the programs."], "on r²SCAN+rVV10": ["Aligned by the mean electrostatic potential, HSE06's valence-band top lies 0.28 eV below r²SCAN+rVV10's, and its conduction-band bottom 0.29 eV above r²SCAN+rVV10's, whose gap is 1.80 eV with the supercell's settings. Unless it is said below, a deep level stays put while those edges move, so its depth changes by that edge's shift.", "With r²SCAN+rVV10, VASP also relaxed the states that are stable or nearly so in a larger supercell, of 96 atoms whose images lie 15.1 Å apart, and corrected them likewise. That changed their energies by 0.00 eV at +1, −0.03 eV at 0 and +0.01 eV at −1. The results include those changes, while the structures and the relaxation that follows a capture are the first cell's. Any other charge takes the change of the nearest one that was repeated. Counting from the valence-band top, the first cell alone gave (+1/−1) at 1.34 eV.", "The level (+1/−1) takes more than one electron at once, but there the charge 0 lies 0.02 eV higher, so near that a negative U isn't shown.", "At a charge of +1, it has 2 Ge at 2.53 Å, where Se had 2 Ge at 2.37 Å. At a charge of −1, it has 1 Ge at 2.32 Å, where Se had 2 Ge at 2.37 Å (of which 1 Ge is now 4.04 Å away), and one Ge atom has moved 1.7 Å away from the defect's site.", "The atoms then move, by 18.5 amu^½ Å in mass-weighted distance, and give 0.36 eV to phonons, so the emission peaks at 0.97 eV. Of that relaxation, 0.06 eV is the correction for the cell's size, mostly for the ions' polarisation beyond it. The motion and its forces are only those within the cell. By the forces that set off that motion, the phonons' mean energy is 22 meV. That makes the band 0.21 eV wide at half its height in the cold, and 0.33 eV at 300 K. The two states' parabolas cross 0.66 eV up, which is the classical barrier to capture without light. Any error in HSE06's gap passes into these energies. That isn't among the levels above, since the state at a charge of 0 misses being stable by 0.02 eV where it comes nearest. In that state, with one unpaired electron and 67% of the atoms' spin on one Ge and two Se, it has 1 Ge at 2.38 Å, where Se had 2 Ge at 2.37 Å (of which 1 Ge is now 2.92 Å away), and lies 0.5 Å off the site. Stiff modes rule the phonons' mean energy, and far softer ones the atoms' motion, so that Huang–Rhys factor can't be trusted. In our tests of an earlier version of this method in GaN, emission peaks were 0.15 to 0.9 eV too low, or 4 to 26% of its gap.", "Br₂ is taken as no richer than at 1000 K and 1 bar, and all else is at 0 K.", "The chemical potentials rest on energies at 0 K in r²SCAN+rVV10, by our DFT code, of the elements, the host and any competing phases, each relaxed within its symmetry and searched for lower magnetic states in small cells. Those phases were picked from lists of known and predicted crystals by earlier calculations and learned potentials' estimates, so one may have been missed. Unmeasured cells that seem to be only the host with a little of the guest weren't counted."], "on HSE06": ["Our DFT code then relaxed the perfect cell and three of the defect's structures in HSE06, on the same lattice but without dispersion forces. The perfect cell's atoms moved by up to 0.02 Å, which gained 0.05 eV, and the defect's structures were given the same moves beforehand. The valence-band top and the gap of 2.44 eV are HSE06's by our DFT code for the crystal's own cell, whose atoms were relaxed likewise, but on a k-mesh and with its symmetry kept. That widened the gap by 0.07 eV.", "At each structure's end our DFT code searched for a lower electronic state, with the net spin free. The atoms were held in that search, so it can miss a state that is lower only once they have moved. For the states that count it found none more than 0.03 eV lower.", "With r²SCAN+rVV10, VASP also relaxed the states that are stable or nearly so in a larger supercell, of 96 atoms whose images lie 15.1 Å apart, and corrected them likewise. That changed their energies by 0.00 eV at +1, −0.03 eV at 0 and +0.01 eV at −1. HSE06 wasn't run in that cell, and its energies at those charges are given the same changes. Any other charge takes the change of the nearest one that was repeated.", "As the Fermi level rises through the gap, the defect's charge goes from +1 to −1. (+1/−1) lies 1.42 eV above the valence-band top and 1.02 eV below the conduction-band bottom. It takes more than one electron at once, but there the charge 0 lies 0.08 eV higher, so near that a negative U isn't shown.", "Counting from the valence-band top, the study from r²SCAN+rVV10's energies, in HSE06's gap of 2.38 eV on r²SCAN's structure, has (+1/−1) at 1.35 eV.", "At a charge of +1, it has 2 Ge at 2.52 Å, where Se had 2 Ge at 2.36 Å. At a charge of −1, it has 1 Ge at 2.31 Å, where Se had 2 Ge at 2.36 Å (of which 1 Ge is now 4.03 Å away), and lies 0.3 Å off the site, and one Ge atom has moved 1.7 Å away from the defect's site.", "The defect's own relaxation in HSE06 gained 0.01 eV at +1, 0.02 eV at 0 and 0.02 eV at −1.", "The following capture's numbers are only for information, and aren't settled, since one of its two states isn't counted as stable. At a charge of −1 the defect can capture a hole from the valence-band top, which frees 1.35 eV. The atoms then rearrange, by 18.6 amu^½ Å in mass-weighted distance, and give 0.37 eV to phonons, so the emission peaks at 0.98 eV. Of that relaxation, 0.06 eV is the correction for the cell's size, mostly for the ions' polarisation beyond it. The motion and its forces are only those within the cell. An atom moves by 1.5 Å or more, even to the nearest copy of the final structure. By the forces that set off that motion, the phonons' mean energy is 22 meV, and so the Huang–Rhys factor is 17. That makes the band 0.21 eV wide at half its height in the cold, and 0.34 eV at 300 K. The two states' parabolas cross 0.65 eV up, which is the classical barrier to capture without light. Any error in HSE06's gap passes into these energies. This capture is at the level (0/−1), 1.35 eV above the valence-band top and 1.10 eV below the conduction-band bottom. That isn't among the levels above, since the state at a charge of 0 misses being stable by 0.08 eV where it comes nearest. In that state, with one unpaired electron and 65% of the atoms' spin on one Ge and two Se, it has 1 Ge at 2.35 Å, where Se had 2 Ge at 2.36 Å (of which 1 Ge is now 2.94 Å away), and lies 0.5 Å off the site.", "HSE06 often makes so wide a gap too narrow, by a few tenths of an eV or, in the widest, by over 2 eV, so levels may lie further from one edge or both than is given, and one just inside the true gap may be missed."], "on DD-RSH-CAM": ["Our DFT code then relaxed the perfect cell and three of the defect's structures in DD-RSH-CAM, on the same lattice but without dispersion forces. The perfect cell's atoms moved by up to 0.02 Å, which gained 0.07 eV, and the defect's structures were given the same moves beforehand. The valence-band top and the gap of 2.85 eV are DD-RSH-CAM's by our DFT code for the crystal's own cell, whose atoms were relaxed likewise, but on a k-mesh and with its symmetry kept. That widened the gap by 0.09 eV. DD-RSH-CAM's share of exact exchange falls from 100% at short range to 14% at long range, which is the inverse of the crystal's electronic permittivity, and is half way between at 0.4 Å.", "At each structure's end our DFT code searched for a lower electronic state, with the net spin free. The atoms were held in that search, so it can miss a state that is lower only once they have moved. For the states that count it found none more than 0.03 eV lower.", "With r²SCAN+rVV10, VASP also relaxed the states that are stable or nearly so in a larger supercell, of 96 atoms whose images lie 15.1 Å apart, and corrected them likewise. That changed their energies by 0.00 eV at +1, −0.03 eV at 0 and +0.01 eV at −1. DD-RSH-CAM wasn't run in that cell, and its energies at those charges are given the same changes. Any other charge takes the change of the nearest one that was repeated.", "As the Fermi level rises through the gap, the defect's charge goes from +1 to −1. (+1/−1) lies 1.66 eV above the valence-band top and 1.19 eV below the conduction-band bottom. It takes more than one electron at once, but there the charge 0 lies 0.07 eV higher, so near that a negative U isn't shown.", "Counting from the valence-band top, the study from r²SCAN+rVV10's energies, in HSE06's gap of 2.4 eV, has (+1/−1) at 1.35 eV. That puts (+1/−1) 1.03 eV below HSE06's conduction-band bottom.", "At a charge of +1, it has 2 Ge at 2.51 Å, where Se had 2 Ge at 2.36 Å. At a charge of −1, it has 1 Ge at 2.30 Å, where Se had 2 Ge at 2.36 Å (of which 1 Ge is now 4.03 Å away), and lies 0.3 Å off the site, and one Ge atom has moved 1.7 Å away from the defect's site.", "The defect's own relaxation in DD-RSH-CAM gained 0.01 eV at +1, 0.02 eV at 0 and 0.02 eV at −1.", "The following capture's numbers are only for information, and aren't settled, since one of its two states isn't counted as stable. At a charge of −1 the defect can capture a hole from the valence-band top, which frees 1.59 eV. The atoms then move, by 18.6 amu^½ Å in mass-weighted distance, and give 0.37 eV to phonons, so the emission peaks at 1.22 eV. Of that relaxation, 0.06 eV is the correction for the cell's size, mostly for the ions' polarisation beyond it. The motion and its forces are only those within the cell. By the forces that set off that motion, the phonons' mean energy is 23 meV, and so the Huang–Rhys factor is 16. That makes the band 0.22 eV wide at half its height in the cold, and 0.34 eV at 300 K. The two states' parabolas cross 1.00 eV up, which is the classical barrier to capture without light. Any error in DD-RSH-CAM's gap passes into these energies. This capture is at the level (0/−1), 1.59 eV above the valence-band top and 1.26 eV below the conduction-band bottom. That isn't among the levels above, since the state at a charge of 0 misses being stable by 0.07 eV where it comes nearest. In that state, with one unpaired electron and 65% of the atoms' spin on one Ge and two Se, it has 1 Ge at 2.34 Å, where Se had 2 Ge at 2.36 Å (of which 1 Ge is now 2.95 Å away), and lies 0.5 Å off the site."]}, "run_times": ["HSE06 single point, with a search for lower states, in our DFT code, 2 runs (48 atoms): 146 to 163 s each on 8 vCPUs (AMD EPYC).", "HSE06 relaxation, with a search for lower states, in our DFT code, 5 runs (48 atoms): 101 to 440 s each on 8 vCPUs (AMD EPYC).", "HSE06 band edges of the host in our DFT code (6 atoms): 10 s on 16 vCPUs (AMD EPYC).", "HSE06 relaxation of the host's own cell in our DFT code (6 atoms): 11 s on 8 vCPUs (AMD EPYC).", "HSE06 band edges of the host in our DFT code (6 atoms): 81 s on 8 vCPUs (Intel Xeon).", "DD-RSH-CAM single point, with a search for lower states, in our DFT code, 2 runs (48 atoms): 196 to 272 s each on 8 vCPUs (AMD EPYC).", "DD-RSH-CAM relaxation, with a search for lower states, in our DFT code, 5 runs (48 atoms): 168 to 776 s each on 8 vCPUs (AMD EPYC, Intel Xeon).", "DD-RSH-CAM band edges of the host in our DFT code (6 atoms): 13 s on 16 vCPUs (AMD EPYC).", "DD-RSH-CAM relaxation of the host's own cell in our DFT code (6 atoms): 17 s on 8 vCPUs (AMD EPYC).", "DD-RSH-CAM band edges of the host in our DFT code (6 atoms): 32 s on 8 vCPUs (Intel Xeon).", "HSE06 single point of a reference in our DFT code, 2 runs (3 to 4 atoms): 9 to 17 s each on 8 vCPUs (AMD EPYC).", "r²SCAN+rVV10 single point, with a search for lower states, in our DFT code, 3 runs (48 atoms): 47 to 55 s each on 8 vCPUs (AMD EPYC).", "r²SCAN+rVV10 single point of a reference in our DFT code, 2 runs (3 to 4 atoms): 3 s each on 8 vCPUs (AMD EPYC).", "G₀W₀ of the host in our DFT code (6 atoms): 13 s on 16 vCPUs (AMD EPYC).", "G₀W₀ of a doped supercell in our DFT code, 2 runs (48 atoms): 122 to 126 s each on 16 vCPUs (AMD EPYC)."]}